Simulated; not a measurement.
{"title": "As₂(g) → As₂*, on InAs(111)B-2×2", "sort": "adsorption of a growth species", "process": "epitaxy on InAs from the vapour, or its doping, pretreatment or contamination", "equation": "As₂(g) → As₂*", "surface": "InAs(111)B-2×2: one As trimer and one rest atom in each 2×2 unit. It is clean. In the equation, * marks a group on the surface.", "molecules": ["diarsenic"], "series": [{"series": "adsorption of a growth species, as the crystal changes (reaction: As₂(g) → As₂*; face: (111)B-2×2; cover: none)", "what_changes": "the crystal", "here": "InAs"}, {"series": "adsorption of a growth species, as the reaction changes (crystal: InAs; face: (111)B-2×2; cover: none)", "what_changes": "the reaction", "here": "As₂(g) → As₂*"}, {"series": "adsorption of a growth species, as the face changes (reaction: As₂(g) → As₂*; crystal: InAs; cover: none)", "what_changes": "the face", "here": "(111)B-2×2"}], "method": {"slab": "The slab has 6 atomic layers, and was built at the bulk's r²SCAN+rVV10 lattice constants. Its lowest two layers are held, as is the underside's ending of H on three dangling bonds in four and AsH₃ on the fourth. The top's reconstruction and cover were chosen, and weren't tested against others. For this record DFT relaxed all but the 45 held atoms of the slab's 102 (In₃₆As₄₈H₁₈), in a periodic cell of 14.90 by 14.90 Å at 60° (1.92 nm²) that is 27.5 Å high.", "dft": "Plane-wave PAW DFT in our DFT code, with a cutoff of 510 eV (around which the plane waves fade out), a 2×2 mesh of k-points shifted from Γ by 0.5 and 0.5 of a step, Gaussian smearing of 0.02 eV and a dipole correction. Each gas is one molecule in a box, at the same cutoff. Structures were converged on r²SCAN+rVV10's own forces, to 0.03 eV/Å unless a doubt says otherwise, by our optimiser, in which a learned potential only chooses the next point. Each energy is then a single point with a search for lower electronic states, magnetic ones included. The values in HSE06-D3(BJ), rev-vdW-DF2, RPBE and ωB97M-V are such single points on r²SCAN+rVV10's structures, and not those methods' own minima or saddles. RPBE has no dispersion term, so can put a state that dispersion binds, as it does a large adsorbed molecule, far too high.", "search": "Where a state's sites or forms were searched, that was done with the potential PET-MAD (PET-MAD-S 1.6, learned from r²SCAN without spin), with D3(BJ) added. DFT relaxed the lowest few, and its lowest is given, passing over any that were seen to have split or swapped atoms. A lower form may exist. The potential also began with the molecule inside the surface's bonds, and from the forms that like molecules took on like faces."}, "known_errors": ["This sort of step hasn't been checked against measurements. Where 17 of our saddles' energies from the gas were set against experiments, mostly for small molecules on silicon and metals, r²SCAN+rVV10 was off by 0.38 eV on average (70% of their mean size), and too low in 16. On the same structures the error was 0.30 eV (55%) in rev-vdW-DF2, 0.28 eV (51%) in RPBE.", "On our structures, mostly of non-metals, VASP's single points repeated 133 of r²SCAN+rVV10's barriers to 0.008 eV on average (1% of their mean size), and 159 reaction energies to 0.012 eV (1%). A finer k-mesh moved such values by under 0.01 eV on average (under 1%), and by 0.17 eV at most.", "Energies are electronic ones, extrapolated to no smearing, with no zero-point, thermal or entropy terms and no spin–orbit coupling. They hold for this slab and coverage, and the slab's size wasn't varied for this case."], "doubts": ["Some of these results are doubtful; see the notes after them."], "values": [{"quantity": "adsorption energy", "definition": "The energy with the molecule in the lowest place that was found, less that of the surface and the molecule apart, so it's negative where it binds. No path from the gas was calculated.", "eV": {"r²SCAN+rVV10": -1.61, "HSE06-D3(BJ)": -1.95, "rev-vdW-DF2": -1.39, "RPBE": -0.84, "ωB97M-V": -1.45}, "agreement": "The slab's 4 methods with dispersion agree on the sign, and span 0.56 eV, or 35% of r²SCAN+rVV10's value. RPBE, without dispersion, has the same sign as r²SCAN+rVV10."}], "states": {"about": "All of these are r²SCAN+rVV10's, unless a key names another method. An atom's number is its place in the cell, and a bonded neighbour is any atom within about 1.3 times the sum of the covalent radii, which at a saddle can be a mere contact. Bader's charges are left out where their basins were doubtful, and on a slab with covalent bonds between like atoms, where their signs can mislead. Löwdin's are on another scale, and are too positive by the electrons that their orbitals miss, as their mean shows. A slab's gap and edges are those of the whole thin slab at its k-points, surface states and underside included, so they aren't the material's own. Those points omit Γ, so they can overstate even the slab's gap, and serve only to compare states. Where a molecule has no bound empty level, its LUMO is a state of its box. The dipole is the whole cell's, and is positive where its positive end is on top.", "each": [{"state": "the surface", "formula": "In₃₆As₄₈H₁₈", "forms_relaxed_by_dft": 1, "loewdin_charges_e": {"mean of all atoms": 0.03}, "gap_eV": {"r²SCAN+rVV10": 1.38, "HSE06-D3(BJ)": 1.68}, "band_edges_from_the_vacuum_eV": {"r²SCAN+rVV10": {"highest_filled": -5.44, "lowest_empty": -4.07}, "HSE06-D3(BJ)": {"highest_filled": -5.61, "lowest_empty": -3.92}}, "dipole_e_Å": -1.61}, {"state": "As₂ in the gas", "formula": "As₂", "bonded_neighbours_Å": {"As1": "As2 2.09", "As2": "As1 2.09"}, "loewdin_charges_e": {"As1": 0.06, "As2": 0.06, "mean of all atoms": 0.06}, "homo_lumo_gap_eV": {"r²SCAN+rVV10": 3.47, "HSE06-D3(BJ)": 4.04}}, {"state": "As₂ on the surface", "formula": "In₃₆As₅₀H₁₈", "forms_relaxed_by_dft": 7, "bonded_neighbours_Å": {"As103": "As6 2.42, As104 2.43, As98 2.43", "As104": "As103 2.43, As97 2.48, As98 2.53"}, "loewdin_charges_e": {"As103": 0.08, "As104": 0.06, "mean of all atoms": 0.03}, "gap_eV": {"r²SCAN+rVV10": 1.39, "HSE06-D3(BJ)": 1.7}, "band_edges_from_the_vacuum_eV": {"r²SCAN+rVV10": {"highest_filled": -5.46, "lowest_empty": -4.07}, "HSE06-D3(BJ)": {"highest_filled": -5.63, "lowest_empty": -3.92}}, "dipole_e_Å": -1.64, "positions_Å": "As6 12.42 4.30 16.81; As97 8.52 3.05 19.23; As98 10.73 5.57 20.35; As103 12.48 4.30 19.23; As104 10.73 3.04 20.35"}]}, "notes_on_the_results": {"doubts": ["With the molecule on it, the slab's own As6–As98 and As97–As98 parted, so the adsorption energy includes that opening."]}, "run_times": ["relaxations with the learned potential PET-MAD and D3(BJ), 3 runs (104 atoms): 50 to 299 s each on 8 vCPUs (AMD EPYC).", "r²SCAN+rVV10 relaxation in our DFT code, with the learned potential PET-MAD choosing the steps, 8 runs (102 to 104 atoms): 159 to 729 s each on 16 vCPUs (AMD EPYC, Intel Xeon).", "r²SCAN+rVV10 single point in our DFT code, with a search for lower electronic states, 8 runs (102 to 104 atoms): 258 to 736 s each on 16 vCPUs (AMD EPYC, AMD EPYC 9755, Intel Xeon, Intel Xeon Platinum 8488C).", "rev-vdW-DF2 single point in our DFT code, with a search for lower electronic states, 2 runs (102 to 104 atoms): 186 to 460 s each on 16 vCPUs (Intel Xeon).", "RPBE single point in our DFT code, with a search for lower electronic states, 2 runs (102 to 104 atoms): 159 to 551 s each on 16 vCPUs (Intel Xeon).", "HSE06-D3(BJ) single point in our DFT code, with a search for lower electronic states, 2 runs (102 to 104 atoms): 37 to 47 s each on one H100.", "ωB97M-V single point in our DFT code, with a search for lower electronic states, 2 runs (102 to 104 atoms): 134 to 145 s each on one H100.", "r²SCAN+rVV10 relaxation of a molecule in our DFT code, with the learned potential PET-MAD choosing the steps (2 atoms): 14 s on 8 vCPUs (AMD EPYC).", "r²SCAN+rVV10 single point of a molecule in our DFT code, with a search for lower electronic states (2 atoms): 20 s on 8 vCPUs (AMD EPYC).", "rev-vdW-DF2 single point of a molecule in our DFT code, with a search for lower electronic states (2 atoms): 10 s on 8 vCPUs (AMD EPYC).", "RPBE single point of a molecule in our DFT code, with a search for lower electronic states (2 atoms): 8 s on 8 vCPUs (AMD EPYC).", "HSE06-D3(BJ) single point of a molecule in our DFT code, with a search for lower electronic states (2 atoms): 11 s on 8 vCPUs (AMD EPYC).", "ωB97M-V single point of a molecule in our DFT code, with a search for lower electronic states (2 atoms): 32 s on 8 vCPUs (AMD EPYC)."]}